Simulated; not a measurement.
{"formula": "ZnAlSn2As4", "space_group": "I-42m", "property": "electric field gradients and quadrupole couplings", "method": {"name": "r²SCAN+rVV10", "program": "dft", "known_error": "In our tests on 74 crystals, 83 quadrupole couplings of various elements lay typically 10% from the measured ones, and within 25% four times in five, though small ones can be far off."}, "notes": ["The gradients are for atoms at rest. Vzz is the tensor's principal value of largest size. A coupling is the size of eQVzz/h, for the isotope's tabulated quadrupole moment Q (Stone, IAEA, INDC(NDS)-0833, 2021).", "Spin–orbit coupling is left out, which can move the gradients at and beside Sn. In our tests it moved some heavy elements' by next to nothing, and Bi's in Bi₂Se₃ by over half."], "caution": "Some of these results are doubtful; see the notes after them.", "structure": {"cell": {"a": 5.948, "c": 11.697}, "sites": [["Zn", "2a", 0, 0, 0], ["Al", "2b", 0, 0, 0.5], ["Sn", "4d", 0, 0.5, 0.25], ["As", "8i", 0.2496, 0.2496, 0.3893]], "relaxed_in": "r²SCAN+rVV10", "starting_structure": "a calculated one from the Alexandria database"}, "values": {"sites": {"Zn": {"Vzz_1e21_V_per_m2": 1.74, "asymmetry": 0.0, "isotope": "67Zn", "quadrupole_coupling_size_MHz": 5.13, "highest_NQR_line_MHz": 1.54}, "Al": {"Vzz_1e21_V_per_m2": 0.74, "asymmetry": 0.0, "isotope": "27Al", "quadrupole_coupling_size_MHz": 2.61, "highest_NQR_line_MHz": 0.784}, "Sn": {"Vzz_1e21_V_per_m2": -2.61, "asymmetry": 0.0}, "As": {"Vzz_1e21_V_per_m2": -11.7, "asymmetry": 0.73, "Vzz_axis": "at right angles to c", "isotope": "75As", "quadrupole_coupling_size_MHz": 88.0, "highest_NQR_line_MHz": 47.7}}}, "ground_state": {"method": "r²SCAN+rVV10", "program": "dft", "energy_above_hull_meV_per_atom": 90, "magnetic_order": "none"}, "notes_on_the_results": {"notes": ["By Löwdin's projections, As's p orbital along the axis of Vzz holds 1.46 electrons, and the two across it 1.20 each on average. These counts move charge from anions to cations, so they compare only between sites with like neighbours, and to about 0.03 electron. In our tests such counts followed large changes of a gradient, but not always those of about 10%.", "At Zn, Al and Sn, a coarser mesh of k-points may change the gradient by up to a quarter, or by 0.04 × 10²¹ V/m² where it is small.", "The remaining notes are on the crystal's structure and ground state.", "The crystal's relaxation began in space group Fmm2 with 8 atoms in the primitive cell, and ended within 0.03 Å of the higher symmetry of space group I-42m."]}, "run_times": {"this_property": ["r²SCAN+rVV10 single point with electric field gradients, 2 runs (8 atoms): 22 s (972 k-points) and 38 s (2,025 k-points) on 16 vCPUs (AMD EPYC).", "r²SCAN+rVV10 single point (8 atoms, 432 k-points): 18 s on 16 vCPUs (AMD EPYC).", "Together these used 21 vCPU-minutes."]}}